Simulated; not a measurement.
{"material": "amorphous Co₅₁B₃₂Fe₁₇", "nominal_atomic_percent": {"B": 32.0, "Co": 51.0, "Fe": 17.0}, "how_its_cells_were_made": "The learned potential PET-OMat-S 1.0 cooled 4 melts of about 100 atoms (starting temperature 2500 to 2800 K) at 69 to 78 K/ps, with its pressure corrected to DFT's, to 45% of their starting temperature, and then to 300 K in a few ps. VASP, in r²SCAN at one k-point, with collinear spin from a ferromagnetic start, then relaxed each glass's atoms and volume at 0 K. So fast a quench leaves more disorder than a real glass has, and the composition may really crystallise or unmix.", "cell": "Number 1 of 4. One cell's values scatter about the glass's.", "atoms_in_the_cell": {"B": 32, "Co": 50, "Fe": 17}, "structure": {"method": "A learned potential's quench, relaxed in r²SCAN by VASP.", "cubic_cell_side_angstrom": 9.708, "positions_angstrom": {"B": [[2.03, 4.1, 4.84], [0.32, 0.47, 6.45], [8.08, 0.59, 3.67], [7.33, 1.01, 9.55], [3.32, 4.97, 0.94], [0.63, 7.55, 0.62], [4.19, 5.92, 4.03], [8.37, 3.89, 5.83], [7.6, 6.67, 7.69], [0.89, 4.55, 7.83], [0.81, 6.99, 6.21], [7.5, 8.44, 8.23], [0.07, 6.27, 7.62], [1.86, 0.78, 3.25], [5.93, 2.14, 8.62], [5.36, 1.92, 2.66], [5.4, 7.21, 0.86], [5.5, 7.78, 8.76], [9.04, 1.68, 0.38], [4.0, 9.33, 5.55], [4.45, 6.66, 7.33], [4.03, 4.9, 7.81], [8.09, 6.68, 3.85], [5.26, 2.4, 5.62], [3.54, 2.96, 5.4], [5.43, 8.41, 4.6], [7.32, 9.47, 6.79], [1.81, 4.04, 1.33], [3.0, 8.59, 2.11], [2.23, 7.13, 3.13], [8.62, 4.77, 0.32], [8.35, 2.64, 2.97]], "Co": [[2.01, 2.81, 3.12], [7.49, 8.46, 4.76], [0.12, 7.34, 4.33], [2.72, 3.94, 9.09], [7.08, 2.45, 7.0], [7.6, 3.05, 9.49], [0.13, 1.21, 2.42], [5.83, 0.42, 5.67], [0.35, 3.05, 9.02], [5.94, 0.13, 8.27], [9.62, 2.96, 4.38], [9.65, 2.63, 6.79], [8.75, 7.2, 9.15], [4.43, 7.58, 2.94], [0.26, 9.64, 4.4], [8.47, 4.76, 7.93], [3.59, 0.79, 2.05], [1.01, 8.52, 2.33], [8.44, 8.68, 2.58], [4.09, 1.42, 4.24], [8.06, 6.11, 5.84], [0.45, 4.92, 5.94], [9.36, 9.41, 0.43], [5.57, 1.48, 0.73], [8.3, 1.01, 5.62], [2.18, 6.27, 4.89], [6.41, 4.18, 5.66], [8.64, 0.82, 8.07], [6.04, 6.35, 4.58], [4.2, 6.25, 9.29], [4.04, 4.95, 5.8], [3.65, 1.14, 6.71], [5.1, 5.44, 1.89], [6.15, 7.79, 6.78], [9.51, 3.6, 1.67], [2.68, 8.94, 4.08], [9.05, 8.33, 6.75], [0.79, 5.46, 9.65], [1.68, 1.92, 0.82], [4.45, 8.91, 0.52], [1.84, 8.82, 6.25], [1.24, 7.91, 8.4], [2.88, 5.14, 2.85], [3.65, 8.59, 7.86], [2.28, 3.47, 6.83], [6.02, 5.41, 7.56], [4.03, 7.39, 5.55], [7.59, 1.26, 1.81], [5.97, 9.67, 3.06], [4.72, 3.15, 7.36]], "Fe": [[8.95, 6.34, 1.8], [6.77, 2.17, 4.19], [6.73, 7.08, 2.43], [3.72, 1.53, 9.08], [7.85, 4.59, 3.79], [1.49, 0.98, 8.08], [3.88, 3.1, 1.64], [2.52, 6.91, 1.05], [6.68, 3.66, 1.91], [4.89, 3.81, 3.78], [6.94, 8.71, 0.63], [2.34, 6.09, 7.39], [1.76, 1.61, 5.32], [5.2, 3.96, 9.52], [0.65, 5.1, 3.34], [6.88, 5.87, 0.09], [2.11, 9.32, 0.33]]}}, "density": {"method": "The volume that VASP's r²SCAN gave after the learned potential's quench.", "known_error": "Against 31 measured amorphous metals it was 3% high on average, and its root-mean-square error in a change was 9%.", "g_per_cm3": 7.7}}